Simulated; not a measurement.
{"formula": "KMgCoCl6", "space_group": "P312", "property": "electric field gradients and quadrupole couplings", "method": {"name": "r²SCAN+U+rVV10 (U = 2.3 eV on Co)", "program": "dft", "known_error": "In our tests on 74 crystals, none a known magnet or with a U, 83 quadrupole couplings lay typically 10% from the measured ones, but small ones can be far off, and in four salts with nearly degenerate d orbitals Fe's Mössbauer splittings were mostly 1.6 to 3 times too large."}, "notes": ["The gradients are for atoms at rest. Vzz is the tensor's principal value of largest size. A coupling is the size of eQVzz/h, for the isotope's tabulated quadrupole moment Q (Stone, IAEA, INDC(NDS)-0833, 2021).", "The remaining notes are on the crystal's structure and ground state.", "In a compound of low-spin Fe, Co or Ni without moments, the gap in r²SCAN+U+rVV10 can be too wide as well as too narrow."], "structure": {"cell": {"a": 6.167, "c": 6.824}, "sites": [["K", "1a", 0, 0, 0], ["Mg", "1d", "1/3", "2/3", 0.5], ["Co", "1f", "2/3", "1/3", 0.5], ["Cl", "6l", 0.378, 0.0259, 0.6939]], "relaxed_in": "r²SCAN+U+rVV10 (U = 2.3 eV on Co)", "starting_structure": "a calculated one from the Alexandria database"}, "values": {"sites": {"K": {"Vzz_1e21_V_per_m2": -1.56, "asymmetry": 0.01, "isotope": "39K", "quadrupole_coupling_size_MHz": 2.27, "highest_NQR_line_MHz": 1.14}, "Mg": {"Vzz_1e21_V_per_m2": 0.39, "asymmetry": 0.01, "isotope": "25Mg", "quadrupole_coupling_size_MHz": 1.88, "highest_NQR_line_MHz": 0.563}, "Co": {"Vzz_1e21_V_per_m2": 0.54, "asymmetry": 0.04, "isotope": "59Co", "quadrupole_coupling_size_MHz": 5.53, "highest_NQR_line_MHz": 1.18}, "Cl": {"Vzz_1e21_V_per_m2": 16.4, "asymmetry": 0.5, "Vzz_axis": "towards a neighbouring Co", "isotope": "35Cl", "quadrupole_coupling_size_MHz": 32.3, "highest_NQR_line_MHz": 16.8}}}, "ground_state": {"method": "r²SCAN+U+rVV10", "program": "dft", "energy_above_hull_meV_per_atom": 80, "magnetic_order": "none"}, "notes_on_the_results": {"notes": ["By Löwdin's projections, Cl's p orbital along the axis of Vzz holds 1.68 electrons, and the two across it 1.95 each on average. These counts move charge from anions to cations, so they compare only between sites with like neighbours, and to about 0.03 electron. In our tests such counts followed large changes of a gradient, but not always those of about 10%."]}, "run_times": {"this_property": ["r²SCAN+U+rVV10 single point with electric field gradients (9 atoms, 180 k-points): 72 s on 4 vCPUs (Intel Xeon).", "r²SCAN+U+rVV10 single point (9 atoms, 180 k-points): 85 s on 4 vCPUs (Intel Xeon).", "Together these used 10 vCPU-minutes."]}}